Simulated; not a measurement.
{"title": "First ligand exchange, on amorphous InGaZnO₄ with 6.9 OH per nm²: Hf(NEtMe)₄ binds at O–H and loses NEtMe as HNEtMe", "sort": "first ligand exchange", "process": "Steps of this sort occur in a precursor's half-cycle of atomic layer deposition. These molecules and this surface are one of many combinations that were calculated for comparison, and need not be a working process.", "equation": "O–H* + Hf(NEtMe)₄ → O–Hf(NEtMe)₃* + HNEtMe", "notation": "A star marks what is bound to the surface. NEtMe is ethylmethylamido.", "surface": "amorphous InGaZnO₄ with 6.9 OH per nm²", "molecules": ["Hf(NEtMe)₄, tetrakis(ethylmethylamido)hafnium (TEMAH)", "HNEtMe, ethylmethylamine"], "series": [{"series": "on several surfaces: Hf(NEtMe)₄ binds at X–H and loses NEtMe as HNEtMe", "what_changes": "the surface", "here": "amorphous InGaZnO₄ with 6.9 OH per nm²"}, {"series": "on amorphous InGaZnO₄ with 6.9 OH per nm²: M(NEtMe)₄ binds at O–H and loses NEtMe as HNEtMe", "what_changes": "the central atom M", "here": "Hf"}, {"series": "on amorphous InGaZnO₄ with 6.9 OH per nm²: HfL₄ binds at O–H and loses L as HL", "what_changes": "the ligand L", "here": "NEtMe"}, {"series": "on amorphous InGaZnO₄ with 6.9 OH per nm²: Hf(NEtMe)₄ loses one NEtMe after another, the first as it arrives from the gas", "what_changes": "the number of ligands already lost", "here": 0}], "method": {"slab": "The slab was cut from a glass that the learned potential PET-MAD-S 1.6 quenched from the melt, and that r²SCAN+rVV10 relaxed to zero stress. Its lower part is held, and carries three split water molecules. That potential placed the water, and annealed the slab, and r²SCAN+rVV10 then chose among several forms. This is one patch of 1.2 nm² of one glass, whose sites differ from each other and from other patches'. For this record DFT relaxed all but the 49 held atoms of the slab's 105 (Ga₁₂In₁₂Zn₁₂H₁₄O₅₅), in a periodic cell of 10.83 by 10.76 Å at 88° (1.16 nm²) that is 30 Å high. Any DFT that went into making the slab beforehand, as for its lattice constants, was done in our DFT code, another plane-wave PAW code.", "dft": "Plane-wave PAW DFT in VASP 6.6.1, with a cutoff of 500 eV, the Γ point alone, Gaussian smearing of 0.01 eV and a dipole correction. Each gas is one molecule in a box, at the same cutoff. The PAW datasets are VASP's C_GW_new, Ga_d, H_GW, Hf_sv_GW, In_d, N_GW_new, O_GW_new and Zn_GW, whose projectors are applied in real space on slabs. Structures were converged on r²SCAN+rVV10's own forces, to 0.03 eV/Å unless a doubt says otherwise, by our optimiser, in which a learned potential only chooses the next point. Each energy is then a single point from a fresh start, with its total moment held at a whole number. Where a closed shell on a slab had orbitals that polarise easily, or a narrow gap, a start with opposed moments was tried too, and a triplet if that won, if the gap was narrow or, in r²SCAN+rVV10, if one atom had filled and empty levels close together. A molecule with a small gap was tried at other total moments. Other methods began from r²SCAN+rVV10's moments, and on a slab kept an open shell's total. The lowest state is given, and that search can miss a lower one. The values in HSE06-D3(BJ), rev-vdW-DF2 and RPBE are such single points on r²SCAN+rVV10's structures, and not those methods' own minima or saddles. RPBE has no dispersion term, so can put a state that dispersion binds, as it does a large adsorbed molecule, far too high. Short launches in RPBE start each run, seed its spins, and print the charges of r²SCAN+rVV10's orbitals, which they then hold still. Their energies and forces, of which VASP can warn, aren't used.", "search": "Paths were searched with the potential PET-MAD (PET-MAD-S 1.6, learned from r²SCAN without spin), with D3(BJ) added. From 32 choices of reacting atoms it relaxed 320 poses with the bonds half made, tried to climb from 44 of them to saddles, and drove the bonds from 20 other starts, and found 51 paths, repeats included. The choices were of these sorts: at an OH bonded to one Ga, with that group's own hydrogen; at an OH bonded to two Zn, with that group's own hydrogen; at an OH bonded to one Ga and one In, with that group's own hydrogen; at an OH bonded to one Ga, with the proton of a neighbour, an OH bonded to one Ga; at an OH bonded to two Zn, with the proton of a neighbour, an OH bonded to one In and one Zn; at an OH bonded to one Ga, with the proton of a neighbour, an OH bonded to two Zn; at an OH bonded to one Ga and one In, with the proton of a neighbour, an OH bonded to one Ga and one In; at an OH bonded to one Ga and one In, with that group's own hydrogen, from a start that also touches an OH bonded to two Zn; and 3 more. A second learned potential made 192 further searches for saddles and relaxed 200 poses of the adsorbed gas. The path that is given began as the second potential's proposal. 4 of the lowest paths were then tried in DFT. The record gives one that runs downhill from the gas if there is one, and otherwise the lowest, preferring those without side reactions. Each saddle has a negative curvature in DFT, and was followed down on both sides. A lower path, or another reaction altogether, may exist. Any barrier between the gas and the path's start wasn't searched for in DFT.", "zero_point_terms": "They are harmonic, from the vibrations of 16 atoms at and around the reacting bonds, with all the others held. Each is for r²SCAN+rVV10's own states, and needn't suit a method whose value is between others. None is given for a value whose free molecule isn't wholly among those atoms. DFT's are from central differences of 0.03 Å, which soften the turning of an X–H, so that a free H₂'s or HF's reads up to about 200i cm⁻¹. "}, "known_errors": ["This sort of step missed our check against measurements. Against 4 measured apparent activation energies, of silanes with silica's OH and of water with Al–CH₃, with zero-point terms added, r²SCAN+rVV10 was off by 0.27 eV on average (31% of their mean size), and too low in 2. On the same structures the error was 0.26 eV (30%) in HSE06-D3(BJ), 0.28 eV (33%) in rev-vdW-DF2, 0.48 eV (56%) in RPBE. Of 5 differences over 0.3 eV between those cases, r²SCAN+rVV10 had the right sign in 3, and was off by 0.45 eV (55%) on average. One reference was measured in supercritical CO₂, and one is our slope through two measured rates. No barrier of a metal precursor, or on a nitride, was checked. As a rough test of energies, one molecule's ligand exchanges in r²SCAN+rVV10 released this share of a whole cycle's measured heat, which includes the film's condensation: 72% for Al₂O₃. These checks, and any counts of repeated searches, are from calculations in our DFT code, another code. On our DFT code's structures for 81 cases, VASP's barriers and energies differed from that code's by a mean 0.016 eV in r²SCAN+rVV10 (1.4% of their mean size), by 0.009 eV or less in HSE06-D3(BJ) and RPBE (under 1%), and by 0.031 eV in rev-vdW-DF2 (3%). In the 38 quickest of 64 cases that were repeated whole, r²SCAN+rVV10's values differed by a median 0.013 eV (1%). But three of those searches ended with another path or site, and had values up to fourfold, or 1.5 eV, apart.", "In 97 random steps of this kind, searched with one potential, a second search with twice the tries found a path more than 0.1 eV lower, or one with no barrier, in 16, where barriers averaged 0.9 eV. Three slower ones hadn't ended, and neither search can find a mechanism that wasn't among its routes.", "In our DFT code, a finer k-mesh moved barriers and reaction energies by under 0.01 eV on average (under 1%), and by 0.17 eV at most.", "Energies are electronic ones, extrapolated to no smearing, with no zero-point, thermal or entropy terms and no spin–orbit coupling. They hold for this slab and coverage, and the slab's size wasn't varied for this case."], "doubts": ["Some of these results are doubtful; see the notes after them."], "reacting_bonds": {"site_and_mechanism": "at an OH bonded to two Zn, with that group's own hydrogen", "bonds_to_form": ["H95–N121", "Hf106–O94"], "bonds_to_break": ["O94–H95"], "bonds_free_to_break_or_stay": ["Hf106–N121"]}, "outcome": "One saddle was found on the path. The path's largest rise is from the path's end to the products apart.", "values": [{"quantity": "barrier", "definition": "The energy of the saddle less that of the adsorbed complex. The path itself starts 0.42 eV above the latter, and no barrier between those two was calculated.", "eV": {"r²SCAN+rVV10": 0.55, "HSE06-D3(BJ)": 0.44, "rev-vdW-DF2": 0.5, "RPBE": 0.27}, "agreement": "The slab's 3 methods with dispersion span 0.11 eV, or 20% of r²SCAN+rVV10's value.", "zero_point_term_to_add_eV": {"r²SCAN+rVV10": -0.08}}, {"quantity": "saddle's energy from the gas", "definition": "The energy of the saddle less that of the reactants apart. It's negative where the saddle lies below the gas's level.", "eV": {"r²SCAN+rVV10": -1.9, "HSE06-D3(BJ)": -1.89, "rev-vdW-DF2": -1.58, "RPBE": 0.84}, "agreement": "The slab's 3 methods with dispersion agree on the sign, and span 0.32 eV, or 17% of r²SCAN+rVV10's value. RPBE, without dispersion, has the opposite sign to r²SCAN+rVV10."}, {"quantity": "reverse barrier", "definition": "The energy of the saddle less that of the path's end.", "eV": {"r²SCAN+rVV10": 0.89, "HSE06-D3(BJ)": 0.86, "rev-vdW-DF2": 0.86, "RPBE": 0.83}, "agreement": "The slab's 3 methods with dispersion span 0.03 eV, or 3% of r²SCAN+rVV10's value.", "zero_point_term_to_add_eV": {"r²SCAN+rVV10": -0.16}}, {"quantity": "largest rise", "definition": "Each method's own largest rise from one state to a later one, between the reactants and the products, among the states that it calculated. In r²SCAN+rVV10 it's from the path's end to the products apart.", "eV": {"r²SCAN+rVV10": 1.21, "HSE06-D3(BJ)": 1.05, "rev-vdW-DF2": 1.07, "RPBE": 0.84}, "agreement": "The slab's 3 methods with dispersion span 0.16 eV, or 13% of r²SCAN+rVV10's value."}, {"quantity": "adsorption energy", "definition": "The energy of the adsorbed complex less that of the reactants apart. It's negative where the gas binds, before it reacts. Only places near the reacting sites were searched.", "eV": {"r²SCAN+rVV10": -2.45, "HSE06-D3(BJ)": -2.33, "rev-vdW-DF2": -2.08, "RPBE": 0.57}, "agreement": "The slab's 3 methods with dispersion agree on the sign, and span 0.37 eV, or 15% of r²SCAN+rVV10's value. RPBE, without dispersion, has the opposite sign to r²SCAN+rVV10."}, {"quantity": "reaction energy", "definition": "The energy of the products apart less that of the reactants apart. It's negative where the step releases energy. The surface after was relaxed from this path's end, and may not be in its lowest form.", "eV": {"r²SCAN+rVV10": -1.58, "HSE06-D3(BJ)": -1.7, "rev-vdW-DF2": -1.36, "RPBE": -0.27}, "agreement": "The slab's 3 methods with dispersion agree on the sign, and span 0.34 eV, or 22% of r²SCAN+rVV10's value. RPBE, without dispersion, has the same sign as r²SCAN+rVV10."}, {"quantity": "reaction energy to the lowest product found", "definition": "The same equation's energy, to the lowest product of a separate search over sites and conformers, which a learned potential proposed and DFT relaxed. No path to that product was calculated. This case's series take this value. Its route or site, before it relaxed: at an OH bonded to one Ga and one In, with that group's own hydrogen. In it O82 is bonded to Ga84, Hf106 and In63; Hf106 is bonded to O82, N133, N121, O69 and N145.", "eV": {"r²SCAN+rVV10": -2.95, "HSE06-D3(BJ)": -2.91, "rev-vdW-DF2": -2.64, "RPBE": -1.08}, "agreement": "The slab's 3 methods with dispersion agree on the sign, and span 0.31 eV, or 11% of r²SCAN+rVV10's value. RPBE, without dispersion, has the same sign as r²SCAN+rVV10."}, {"quantity": "reaction energy before anything leaves", "definition": "The energy of the path's end less that of the reactants apart.", "eV": {"r²SCAN+rVV10": -2.79, "HSE06-D3(BJ)": -2.75, "rev-vdW-DF2": -2.44, "RPBE": 0.01}, "agreement": "The slab's 3 methods with dispersion agree on the sign, and span 0.35 eV, or 13% of r²SCAN+rVV10's value."}, {"quantity": "desorption energy of what leaves", "definition": "The energy of the products apart less that of the path's end. It includes the surface's relaxation afterwards, and no barrier to it was searched for.", "eV": {"r²SCAN+rVV10": 1.21, "HSE06-D3(BJ)": 1.05, "rev-vdW-DF2": 1.07, "RPBE": -0.28}, "agreement": "The slab's 3 methods with dispersion agree on the sign, and span 0.16 eV, or 13% of r²SCAN+rVV10's value. RPBE, without dispersion, has the opposite sign to r²SCAN+rVV10."}], "rate_constants": {"about": "log₁₀ of rates in s⁻¹ over one saddle at one site, by harmonic transition-state theory. Each takes its method's energies, and r²SCAN+rVV10's quantum vibrations of the atoms that the zero-point terms cover, with those under 50 cm⁻¹ raised to that. The spread is that of the methods with dispersion. It isn't the whole error, since tunnelling, other paths, anharmonic motion and the other atoms' entropy are left out. None is given where a barrier is too low for the theory, or from a molecule that the method binds by under 3kT. They haven't been checked against measurements, and aren't rates of growth or etching.", "tables": [{"of": "From the adsorbed complex over the saddle. The molecule can desorb instead, so this doesn't rank gases by how readily they react. The products lie above this saddle, so the whole step can be far slower.", "rates": [{"celsius": 100, "log10_per_second": {"r²SCAN+rVV10": 5.7, "HSE06-D3(BJ)": 7.2, "rev-vdW-DF2": 6.4, "RPBE": null}, "spread_in_decades": 1.5}, {"celsius": 200, "log10_per_second": {"r²SCAN+rVV10": 7.0, "HSE06-D3(BJ)": 8.2, "rev-vdW-DF2": 7.6, "RPBE": null}, "spread_in_decades": 1.2}, {"celsius": 300, "log10_per_second": {"r²SCAN+rVV10": 7.9, "HSE06-D3(BJ)": 8.8, "rev-vdW-DF2": 8.3, "RPBE": null}, "spread_in_decades": 0.9}, {"celsius": 400, "log10_per_second": {"r²SCAN+rVV10": 8.5, "HSE06-D3(BJ)": 9.3, "rev-vdW-DF2": 8.8, "RPBE": null}, "spread_in_decades": 0.8}]}, {"of": "Backwards from the path's end over the saddle. The molecule can desorb instead, so this doesn't rank gases by how readily they react.", "rates": [{"celsius": 100, "log10_per_second": {"r²SCAN+rVV10": 2.7, "HSE06-D3(BJ)": 3.1, "rev-vdW-DF2": 3.2, "RPBE": null}, "spread_in_decades": 0.5}, {"celsius": 200, "log10_per_second": {"r²SCAN+rVV10": 4.9, "HSE06-D3(BJ)": 5.2, "rev-vdW-DF2": 5.3, "RPBE": null}, "spread_in_decades": 0.4}, {"celsius": 300, "log10_per_second": {"r²SCAN+rVV10": 6.3, "HSE06-D3(BJ)": 6.5, "rev-vdW-DF2": 6.6, "RPBE": null}, "spread_in_decades": 0.3}, {"celsius": 400, "log10_per_second": {"r²SCAN+rVV10": 7.3, "HSE06-D3(BJ)": 7.5, "rev-vdW-DF2": 7.5, "RPBE": null}, "spread_in_decades": 0.2}]}]}, "notes": ["HSE06-D3(BJ)'s exact exchange is on VASP's coarser grid (PRECFOCK = Fast). "], "states": {"about": "All of these are r²SCAN+rVV10's, unless a key names another method. An atom's number is its place in the cell, and a bonded neighbour is any atom within about 1.3 times the sum of the covalent radii, which at a saddle can be a mere contact. Energies count from the surface before the step, with any arriving gas far away. An imaginary wavenumber is from DFT's curvature along a direction that the optimiser's model gave, so its size is roughly a lower limit. Stiff vibrations are the harmonic ones above 1300 cm⁻¹, of the atoms around the reacting bonds alone. A slab's gap and edges are those of the whole thin slab at its k-points, surface states and underside included, so they aren't the material's own. Where a molecule has no bound empty level, its LUMO is a state of its box. The dipole is the whole cell's, and is positive where its positive end is on top. Bader's charges are from VASP's smooth valence density, in basins that critic2 found, and in tests lay up to 0.23 e from those of our DFT code (about 6% of Si's, and 10% of H's). ", "in_order": [{"state": "the surface before the step", "is": "a minimum", "lengths_Å": {"O94–H95": 0.96}, "stiff_vibrations_per_cm": [3812], "bonded_neighbours_Å": {"O94": "H95 0.96, Zn62 1.96, Zn73 2.00", "H95": "O94 0.96"}, "bader_charges_e": {"O94": -1.27, "H95": 0.61}, "gap_eV": {"r²SCAN+rVV10": 1.87, "HSE06-D3(BJ)": 3.0}, "band_edges_from_the_vacuum_eV": {"r²SCAN+rVV10": {"highest_filled": -5.87, "lowest_empty": -4.0}, "HSE06-D3(BJ)": {"highest_filled": -6.69, "lowest_empty": -3.68}}, "dipole_e_Å": -0.35}, {"state": "the arriving gas", "is": "a molecule of HfC₁₂H₃₂N₄", "lengths_Å": {"Hf106–N121": 2.03}, "bonded_neighbours_Å": {"Hf106": "N121 2.03, N109 2.04, N145 2.05, N133 2.05", "N121": "C120 1.45, C122 1.45, Hf106 2.03"}, "bader_charges_e": {"Hf106": 2.32, "N121": -1.3}, "homo_lumo_gap_eV": {"r²SCAN+rVV10": 4.3, "HSE06-D3(BJ)": 4.78}}, {"state": "the adsorbed complex", "is": "a minimum off the path, the lowest that was found with the gas whole, which may lie at another site", "energy_eV": -2.45, "lengths_Å": {"Hf106–N121": 2.08, "Hf106–O66": 2.19, "N145–Ga81": 2.02}, "bonded_neighbours_Å": {"O66": "H102 0.96, Ga81 2.00, Hf106 2.19", "Ga81": "O67 1.88, O79 1.90, O69 1.98, O66 2.00, N145 2.02", "Hf106": "N109 2.00, N121 2.08, N133 2.12, N145 2.32, O66 2.19", "N121": "C122 1.45, C120 1.46, Hf106 2.08", "N145": "C144 1.48, C146 1.48, Ga81 2.02, Hf106 2.32"}, "bader_charges_e": {"O66": -1.35, "Ga81": 1.89, "Hf106": 2.42, "N121": -1.27, "N145": -1.26, "sum over the atoms from the gas": 0.2}, "gap_eV": {"r²SCAN+rVV10": 1.04, "HSE06-D3(BJ)": 1.92}, "dipole_e_Å": -0.09, "other_bonds_since_the_reactants": "O66–Hf106 and Ga81–N145 formed"}, {"state": "the path's start", "is": "a minimum", "energy_eV": -2.03, "lengths_Å": {"H95–N121": 2.91, "Hf106–O94": 2.37, "O94–H95": 0.97, "Hf106–N121": 2.1}, "other_bonds_since_the_reactants": "Zn62–N145 and O100–Hf106 formed, and Ga51–O68, Zn62–O80 and Zn75–O100 parted"}, {"state": "the saddle", "is": "a saddle", "energy_eV": -1.9, "lengths_Å": {"H95–N121": 1.47, "Hf106–O94": 2.3, "O94–H95": 1.11, "Hf106–N121": 2.23}, "angles_deg": {"O94–H95–N121": 147, "Hf106–N121–H95": 70, "H95–O94–Hf106": 71, "N121–Hf106–O94": 66}, "imaginary_wavenumber_per_cm": 382, "bonded_neighbours_Å": {"O94": "H95 1.11, Zn73 1.95, Zn62 2.00, Hf106 2.30", "H95": "O94 1.11, Hf106 2.20", "Hf106": "N109 2.03, N133 2.07, N121 2.23, N145 2.29, H95 2.20, O100 2.24, O94 2.30", "N121": "C122 1.45, C120 1.47, Hf106 2.23"}, "bader_charges_e": {"O94": -1.31, "H95": 0.57, "Hf106": 2.48, "N121": -1.26}, "gap_eV": {"r²SCAN+rVV10": 0.67, "HSE06-D3(BJ)": 1.5}, "dipole_e_Å": -0.45, "other_bonds_since_the_reactants": "Zn62–N145 and O100–Hf106 formed, and Ga51–O68, Zn62–O80 and Zn75–O100 parted"}, {"state": "the path's end", "is": "a minimum", "energy_eV": -2.79, "lengths_Å": {"H95–N121": 1.02, "Hf106–O94": 2.06, "O94–H95": 2.15, "Hf106–N121": 2.44}, "bonded_neighbours_Å": {"O94": "Zn73 1.89, Zn62 1.96, Hf106 2.06", "H95": "N121 1.02", "Hf106": "O94 2.06, O100 2.26, N109 2.07, N133 2.08, N145 2.27, N121 2.44, C110 2.76", "N121": "H95 1.02, C122 1.47, C120 1.49, Hf106 2.44"}, "bader_charges_e": {"O94": -1.27, "H95": 0.44, "Hf106": 2.48, "N121": -1.18}, "gap_eV": {"r²SCAN+rVV10": 0.65, "HSE06-D3(BJ)": 1.5}, "dipole_e_Å": -0.41, "other_bonds_since_the_reactants": "Zn62–N145 and O100–Hf106 formed, and Ga51–O68, Zn62–O80 and Zn75–O100 parted"}, {"state": "the surface after the step", "is": "a minimum", "lengths_Å": {"Hf106–O94": 1.97}, "bonded_neighbours_Å": {"O94": "Zn73 1.89, Zn62 1.99, Hf106 1.97", "Hf106": "O94 1.97, O100 2.25, N109 2.07, N133 2.07, N145 2.19"}, "bader_charges_e": {"O94": -1.26, "Hf106": 2.44}, "gap_eV": {"r²SCAN+rVV10": 0.77, "HSE06-D3(BJ)": 1.63}, "band_edges_from_the_vacuum_eV": {"r²SCAN+rVV10": {"highest_filled": -4.73, "lowest_empty": -3.96}, "HSE06-D3(BJ)": {"highest_filled": -5.34, "lowest_empty": -3.7}}, "dipole_e_Å": -0.34, "other_bonds_since_the_reactants": "Zn62–N145 and O100–Hf106 formed, and Zn62–O80 and Zn75–O100 parted"}, {"state": "the leaving gas", "is": "a molecule of C₃H₉N", "lengths_Å": {"H95–N121": 1.02}, "bonded_neighbours_Å": {"H95": "N121 1.02", "N121": "H95 1.02, C122 1.45, C120 1.46"}, "bader_charges_e": {"H95": 0.38, "N121": -1.13}, "homo_lumo_gap_eV": {"r²SCAN+rVV10": 5.1, "HSE06-D3(BJ)": 5.58}}]}, "structures": {"about": "Positions in Å of the reacting groups and the atoms that hold them, with the vacuum along +z. The slab is periodic in its plane, so two bonded atoms may be printed a cell apart. The minima and saddles are r²SCAN+rVV10's.", "the path's start": "Zn62 8.58 11.63 16.56; Zn73 10.13 8.62 16.26; O94 10.12 10.38 17.17; H95 10.81 10.82 16.63; O100 11.13 12.99 17.58; Hf106 10.53 11.59 19.16; C107 12.77 14.53 20.93; C108 12.19 13.17 21.33; N109 10.90 12.87 20.74; C110 9.85 13.66 21.35; H111 12.95 14.57 19.85; H112 12.09 15.35 21.19; H113 13.72 14.72 21.43; H114 12.11 13.14 22.43; H115 12.90 12.39 21.04; H116 8.87 13.32 21.02; H117 9.87 13.56 22.45; H118 9.91 14.73 21.13; C119 13.84 8.97 20.02; C120 12.78 9.41 19.00; N121 12.49 10.83 19.00; C122 13.61 11.61 18.55; H123 13.55 9.28 21.03; H124 14.83 9.41 19.80; H125 13.96 7.89 20.01; H126 13.11 9.08 17.99; H127 11.86 8.86 19.21; H128 14.53 11.44 19.13; H129 13.41 12.68 18.66; H130 13.89 11.40 17.49; C131 9.24 9.76 22.56; C132 10.26 9.62 21.43; N133 9.75 9.92 20.10; C134 8.95 8.83 19.59; H135 8.35 9.15 22.38; H136 8.92 10.80 22.66; H137 9.67 9.44 23.51; H138 11.11 10.28 21.65; H139 10.67 8.59 21.44; H140 8.66 9.01 18.55; H141 8.01 8.69 20.15; H142 9.49 7.87 19.62; C143 6.76 11.88 20.34; C144 7.13 11.66 18.88; N145 8.36 12.33 18.40; C146 8.13 13.79 18.35; H147 5.84 11.32 20.57; H148 6.56 12.93 20.56; H149 7.55 11.51 20.99; H150 6.28 11.97 18.24; H151 7.26 10.58 18.73; H152 7.91 14.21 19.33; H153 7.29 14.05 17.69; H154 9.03 14.29 17.98", "the saddle": "Zn62 8.87 11.48 16.48; Zn73 10.11 8.59 16.22; O94 10.13 10.19 17.34; H95 11.22 10.28 17.53; O100 11.23 12.94 17.60; Hf106 10.48 11.55 19.17; C107 13.27 14.24 20.67; C108 12.65 12.92 21.12; N109 11.31 12.70 20.63; C110 10.29 13.49 21.29; H111 13.36 14.26 19.57; H112 12.68 15.10 20.98; H113 14.28 14.36 21.08; H114 12.64 12.89 22.23; H115 13.28 12.09 20.80; H116 9.29 13.22 20.93; H117 10.29 13.32 22.38; H118 10.40 14.58 21.13; C119 13.11 8.94 20.37; C120 12.53 9.06 18.97; N121 12.30 10.45 18.52; C122 13.56 11.12 18.23; H123 12.48 9.45 21.09; H124 14.12 9.37 20.43; H125 13.19 7.89 20.66; H126 13.18 8.53 18.25; H127 11.56 8.54 18.94; H128 14.36 10.82 18.92; H129 13.47 12.21 18.37; H130 13.94 10.94 17.21; C131 8.78 10.23 22.79; C132 9.98 10.01 21.87; N133 9.71 10.09 20.44; C134 8.95 8.93 20.00; H135 7.95 9.56 22.55; H136 8.42 11.26 22.71; H137 9.06 10.05 23.83; H138 10.75 10.74 22.12; H139 10.40 9.01 22.09; H140 8.89 8.89 18.91; H141 7.92 8.92 20.40; H142 9.43 7.99 20.34; C143 6.69 11.90 20.10; C144 7.22 11.60 18.70; N145 8.48 12.28 18.33; C146 8.25 13.74 18.27; H147 5.79 11.30 20.29; H148 6.40 12.95 20.21; H149 7.43 11.64 20.85; H150 6.44 11.86 17.96; H151 7.40 10.52 18.63; H152 8.00 14.17 19.25; H153 7.43 13.99 17.60; H154 9.16 14.25 17.93", "the path's end": "Zn62 8.79 11.48 16.49; Zn73 10.09 8.66 16.28; O94 9.94 10.17 17.41; H95 12.09 10.22 17.52; O100 11.32 12.77 17.54; Hf106 10.36 11.36 19.03; C107 13.44 13.78 20.84; C108 12.69 12.48 21.17; N109 11.42 12.34 20.51; C110 10.41 13.22 21.07; H111 13.61 13.85 19.76; H112 12.87 14.66 21.15; H113 14.41 13.82 21.35; H114 12.55 12.44 22.27; H115 13.32 11.63 20.92; H116 9.42 13.02 20.62; H117 10.28 13.08 22.15; H118 10.59 14.30 20.89; C119 12.91 8.70 20.38; C120 12.57 8.83 18.91; N121 12.45 10.24 18.48; C122 13.75 10.94 18.43; H123 12.21 9.27 20.99; H124 13.93 9.04 20.61; H125 12.85 7.65 20.68; H126 13.32 8.30 18.30; H127 11.60 8.36 18.71; H128 14.35 10.67 19.30; H129 13.59 12.02 18.48; H130 14.32 10.70 17.53; C131 8.58 10.20 22.66; C132 9.78 9.88 21.76; N133 9.53 9.97 20.33; C134 8.70 8.85 19.90; H135 7.71 9.57 22.42; H136 8.28 11.24 22.55; H137 8.83 10.02 23.71; H138 10.59 10.56 22.02; H139 10.12 8.85 22.01; H140 8.62 8.84 18.81; H141 7.69 8.88 20.32; H142 9.14 7.88 20.20; C143 6.60 12.28 20.05; C144 7.15 11.82 18.71; N145 8.46 12.39 18.32; C146 8.37 13.85 18.25; H147 5.67 11.75 20.28; H148 6.38 13.35 20.06; H149 7.31 12.06 20.85; H150 6.40 12.07 17.93; H151 7.26 10.73 18.73; H152 8.21 14.33 19.22; H153 7.54 14.18 17.60; H154 9.30 14.26 17.85"}, "notes_on_the_results": {"doubts": ["The path's start lies 0.42 eV above the adsorbed complex. No path up to it was converged, so a higher saddle may lie there. Or a much easier way may start from that complex.", "One of the potential's lowest adsorbed complexes reacted as DFT relaxed it, by this step or another, so there may be a way with no barrier, or a deeper well before the saddle.", "In the saddle the molecule comes within 2.7 Å of its periodic image, so the values are those of a crowded layer.", "This path's product lies 1.4 eV above the lowest that was found in r²SCAN+rVV10, so the rise to it is this path's alone, and the step's may be far lower."]}, "run_times": ["search for the step's paths with the learned potential PET-MAD and D3(BJ) (154 atoms): 15,112 s on 16 vCPUs (AMD EPYC).", "first guesses at the step's saddles with the learned potential PET-MAD and D3(BJ) (154 atoms): 1,234 s on 16 vCPUs (AMD EPYC).", "searches for saddles and their ends with a learned potential, and not DFT, 3 runs (154 atoms): 31 to 402 s each on one shared H100.", "turning groups about their bonds, with no energies: 4 s on 4 vCPUs (AMD EPYC).", "relaxations with a learned potential, and not DFT, 2 runs (141 to 154 atoms): 45 to 75 s each on one shared H100.", "checks of the proposed structures with the learned potential PET-MAD and D3(BJ), 2 runs (154 atoms): 80 to 493 s each on 8 vCPUs (AMD EPYC, Intel Xeon).", "r²SCAN+rVV10 relaxation in VASP, with the learned potential PET-MAD choosing the steps, 11 runs (105 to 154 atoms): 792 to 13,514 s each on 32 vCPUs (AMD EPYC, Intel Xeon).", "r²SCAN+rVV10 single point in VASP, after a rough start in RPBE, 14 runs (105 to 154 atoms): 679 to 22,290 s each on 32 vCPUs (AMD EPYC, Intel Xeon).", "r²SCAN+rVV10 relaxation of a molecule in VASP, with the learned potential PET-MAD choosing the steps, 5 runs (13 to 49 atoms): 123 to 3,867 s each on 8 vCPUs (AMD EPYC, Intel Xeon).", "r²SCAN+rVV10 single point of a molecule in VASP, after a rough start in RPBE, 3 runs (13 to 49 atoms): 126 to 405 s each on 8 vCPUs (AMD EPYC, Intel Xeon).", "r²SCAN+rVV10 search for saddles and their ends in VASP, with the learned potential PET-MAD choosing the steps, 4 runs (154 atoms): 5,195 to 88,772 s each on 32 vCPUs (AMD EPYC, Intel Xeon).", "search for the lowest product with the learned potential PET-MAD and D3(BJ) (154 atoms): 1,246 s on 16 vCPUs (AMD EPYC).", "relaxations with the learned potential PET-MAD and D3(BJ) (141 atoms): 430 s on 16 vCPUs (Intel Xeon).", "rev-vdW-DF2 single point in VASP, after a rough start in RPBE, 6 runs (105 to 154 atoms): 769 to 9,463 s each on 16 vCPUs (AMD EPYC, Intel Xeon).", "RPBE single point in VASP, after a rough start in RPBE, 6 runs (105 to 154 atoms): 434 to 1,768 s each on 16 vCPUs (AMD EPYC, Intel Xeon).", "HSE06-D3(BJ) single point in VASP, after a rough start in RPBE, 6 runs (105 to 154 atoms): 1,238 to 4,734 s each on 32 vCPUs (AMD EPYC, Intel Xeon).", "rev-vdW-DF2 single point of a molecule in VASP, after a rough start in RPBE, 2 runs (13 to 49 atoms): 66 to 6,478 s each on 8 vCPUs (AMD EPYC, Intel Xeon).", "RPBE single point of a molecule in VASP, after a rough start in RPBE, 2 runs (13 to 49 atoms): 30 to 4,252 s each on 8 vCPUs (AMD EPYC).", "HSE06-D3(BJ) single point of a molecule in VASP, after a rough start in RPBE, 2 runs (13 to 49 atoms): 53 to 342 s each on 8 vCPUs (AMD EPYC, Intel Xeon).", "r²SCAN+rVV10 force constants by finite differences in VASP, 5 runs (105 to 154 atoms): 4,155 to 31,761 s each on 32 vCPUs (AMD EPYC, Intel Xeon).", "r²SCAN+rVV10 force constants by finite differences in VASP, 2 runs (13 to 49 atoms): 2,172 to 11,828 s each on 8 vCPUs (AMD EPYC, Intel Xeon)."]}